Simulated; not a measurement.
{"formula": "Ca2NiAu3Al4", "space_group": "P-4m2", "property": "Bader charges", "method": {"name": "r²SCAN, with Bader's analysis of the density", "program": "our DFT code", "known_error": "In our tests on over 100 crystals, our DFT code's and VASP's mean charges of an element differed by 0.01 e in the median, and by about 0.3 e at most, in perchlorates, where our DFT code's match a calculation with all the electrons."}, "notes": ["Sites are numbered by element in the order of the structure's list, and are given only where an element's atoms differ by 0.05 e or more.", "A Bader charge is not an oxidation state: in a salt it's usually smaller, and in an alloy it also counts how the atoms share the space.", "Our own script averages the atoms' charges, and gives any maximum of the density on a bond between two like atoms of a non-metal or metalloid to those atoms.", "Electrons between the atoms, as in an electride, count as an atom's unless the density has a maximum there.", "The values leave out spin–orbit coupling."], "structure": {"cell": {"a": 4.258, "c": 10.616}, "sites": [["Ca", "2g", 0, 0.5, 0.2442], ["Ni", "1a", 0, 0, 0], ["Au", "1b", 0.5, 0.5, 0], ["Au", "2g", 0, 0.5, 0.6402], ["Al", "1c", 0.5, 0.5, 0.5], ["Al", "1d", 0, 0, 0.5], ["Al", "2g", 0, 0.5, 0.8798]], "relaxed_in": "r²SCAN", "starting_structure": "a calculated one from the Alexandria database"}, "values": {"mean_charges_e": {"Ca": 1.43, "Ni": -1.15, "Au": -2.69, "Al": 1.58}, "charges_of_unlike_sites_e": {"Au1": -2.21, "Au2": -2.93, "Al1": 1.62, "Al2": 1.62, "Al3": 1.55}, "mean_basin_volumes_Å3": {"Ca": 14.0, "Ni": 21.4, "Au": 35.1, "Al": 9.5}}, "ground_state": {"method": "r²SCAN", "program": "our DFT code", "energy_above_hull_meV_per_atom": 94, "magnetic_order": "none"}, "run_times": {"this_property": ["Our DFT code, r²SCAN single point with Bader charges (10 atoms, 432 k-points): 55 s on 4 vCPUs (Intel Xeon)."]}}